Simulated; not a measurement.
{"formula": "GdFeTeO6", "space_group": "P-31c", "property": "refractive index and optical absorption", "method": {"name": "r²SCAN+U by independent particles, moved to HSE06's gap, without excitons, local fields, phonons or spin–orbit coupling", "program": "dft", "known_error": "We have no test on magnets, and in our tests on 54 other crystals with direct gaps over 1.2 eV, it missed the refractive index measured below the gap by 3% on average."}, "notes": ["In a magnet one shift for all transitions is crude, and those within an ion's own shell, which colour many such crystals, are missing. If p, d or f levels of Te form a band edge, spin–orbit coupling mixes them, which can brighten a weak or forbidden transition, though not one that parity forbids. r²SCAN+U misplaces the f levels of Gd, so the transitions from or to them are unreliable.", "The onsets share the error of HSE06's gap. In our tests on 44 magnetic insulators of 3d metals, HSE06 missed the measured gap, mostly an edge of absorption, by 0.7 eV on average, and was usually too wide.", "The remaining notes are on the crystal's structure and ground state.", "In our tests on oxides, the gap in r²SCAN with a U missed measured ones by 0.5 eV on average, and was about as often too wide as too narrow.", "r²SCAN+U can choose the wrong magnetic order, or give one to a crystal that really has none."], "caution": "Some of these results are doubtful; see the notes after them.", "structure": {"cell": {"a": 5.181, "c": 9.875}, "sites": [["Gd", "2b", 0, 0, 0], ["Fe", "2c", "1/3", "2/3", 0.25], ["Te", "2d", "2/3", "1/3", 0.25], ["O", "12i", 0.0145, 0.371, 0.6408]], "relaxed_in": "r²SCAN+U (U = 2.5 eV on Fe)", "starting_structure": "a guess, made by putting other elements into another crystal's structure, and relaxing or resizing it with learned potentials"}, "values": {"refractive_index_at_long_wavelengths": 1.96, "electronic_permittivity": 3.86, "refractive_index_at_589_nm": 2.01, "refractive_index_at_589_nm_by_polarisation": {"across c": 2.03, "along c": 1.96}, "birefringence_at_long_wavelengths": 0.07, "birefringence_at_589_nm": 0.079, "abbe_number": 29, "onset_of_direct_absorption_at_1_per_μm_eV": 3.91, "onset_above_band_gap_eV": 0.06, "onset_of_direct_absorption_at_10_per_μm_eV": 4.64, "direct_absorption_at_589_nm_per_μm": 0, "efficiency_of_an_ideal_solar_cell_0.5_μm_thick_by_direct_absorption_percent": 0.1}, "ground_state": {"method": "r²SCAN+U", "program": "dft", "energy_above_hull_meV_per_atom": 0, "magnetic_order": "antiferromagnetic", "kind_of_order_is_decided_in_this_method": false}, "notes_on_the_results": {"notes": ["Every transition is moved up by 1.07 eV, which makes the least direct gap 3.89 eV, as in HSE06. The band gap in HSE06 is 3.85 eV, and without phonons nothing is absorbed between the two.", "The transition across r²SCAN+U's least direct gap is forbidden or nearly so: its Kane energy 2|p|²/m is under 0.01 eV. The first transition at that point whose mean Kane energy is 1 eV or more lies 2.73 eV higher.", "The polarisations' onsets lie close together: their spread, from where one reaches 1 per μm to where all do, is 0.06 eV.", "Up to 11 eV, the mean ε₂, smoothed by 0.1 eV, has peaks of 0.39 at 4.1 eV, 1.8 at 5.1 eV, 3.1 at 7.4 eV and 3.1 at 8.4 eV.", "The order of its spins splits polarisations that the given structure makes alike, so the spread of the onsets is unsure, and the birefringence may owe something to that order.", "The remaining notes are on the crystal's structure and ground state.", "The magnetic order is undecided, since the lowest states are too close to rank with confidence."]}, "run_times": {"this_property": ["HSE06 single point with band energies (36 atoms, 16 k-points, bands at 9 k-points, spin-polarised): 4.7 min on 16 vCPUs (Intel Xeon).", "r²SCAN+U single point with independent-particle optics (36 atoms, 128 k-points, 342 bands, k·p interpolation between the k-points, spin-polarised): 10 min on 16 vCPUs (Intel Xeon).", "r²SCAN+U single point with independent-particle optics, with its SCF unconverged (36 atoms, 128 k-points, 1 k-point for the optics, 123 empty bands, spin-polarised): 11 min on 16 vCPUs (Intel Xeon).", "r²SCAN+U single point with independent-particle optics (36 atoms, 128 k-points, 1 k-point for the optics, 123 empty bands, spin-polarised): 4.2 min on 16 vCPUs (Intel Xeon).", "Together these used 7.9 vCPU-hours."]}}